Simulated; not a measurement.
{"formula": "TiSe2", "space_group": "P-3m1", "property": "the electronic and static permittivities, Born charges and optical vibrations at Γ", "method": {"name": "the dielectric response, starting from the crystal as relaxed in HSE06", "program": "our DFT code", "in_general": "Perturbation theory gives the electronic permittivity and, except in most magnets, the Born charges. Where it can't take the ground state's functional, another stands in. Harmonic vibrations give the ions' part. Against measurements, r²SCAN's electronic permittivity was typically 5% off (HSE06's 2%), at worst 31% high or 66% low, and the top frequency 3%. Across 120 crystals, r²SCAN's static permittivity was typically 4% off below 20, and 21% above. Our DFT code gives the electrons' response and force constants. A repeat uses VASP. Our own scripts take slopes where runs give only forces or Berry phases, impose symmetry and sum rules, find the modes, and apply Gonze and Lee's formulas."}, "structure": {"cell": {"a": 3.551, "c": 6.727}, "sites": [["Ti", "1a", 0, 0, 0], ["Se", "2d", "1/3", "2/3", 0.2245]], "relaxed_in": "HSE06", "starting_structure": "a measured one from the Crystallography Open Database"}, "values": {"electronic_permittivity": null, "static_permittivity": null, "refractive_index": null, "birefringence": null, "lowest_optical_vibration_at_Γ_in_cm⁻¹": null, "highest_vibration_at_Γ_without_the_longitudinal_shift_in_cm⁻¹": null, "highest_vibration_at_Γ_with_the_longitudinal_shift_in_cm⁻¹": null}, "notes_on_the_results": {"notes": ["Permittivity: no result. This run in HSE06, on its own k-mesh, didn't regain the gap that the ground state's run has."]}, "run_times": {"this_calculation": ["Our DFT code, HSE06 single point (3 atoms, 144 k-points): 23 s on 16 vCPUs (AMD EPYC)."]}}